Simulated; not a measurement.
{"formula": "NH4CaCl3", "space_group": "Pmc2_1", "property": "band gap", "method": {"name": "HSE06, without phonons or spin–orbit coupling, but for the values that name the coupling", "program": "dft"}, "structure": {"cell": {"a": 5.451, "b": 7.391, "c": 7.371}, "sites": [["Ca", "2a", 0, 0.2504, 0], ["N", "2b", 0.5, 0.2745, 0.4932], ["H", "2b", 0.5, 0.2578, 0.3549], ["H", "2b", 0.5, 0.4111, 0.5185], ["H", "4c", 0.3444, 0.217, 0.5473], ["Cl", "2a", 0, 0.0764, 0.6729], ["Cl", "2a", 0, 0.4381, 0.3125], ["Cl", "2b", 0.5, 0.258, 0.021]], "relaxed_in": "r²SCAN", "starting_structure": "a calculated one from the Alexandria database"}, "values": {"band_gap_eV": 6.44, "gap_type": "direct", "valence_top_at": "Γ", "conduction_bottom_at": "Γ", "least_direct_gap_eV": 6.44, "band_gap_with_spin_orbit_eV": 6.43}, "ground_state": {"method": "r²SCAN", "program": "dft", "energy_above_hull_meV_per_atom": 0, "band_gap_eV": 5.7, "magnetic_order": "none"}, "notes_on_the_results": {"notes": ["The gap with spin–orbit coupling is HSE06's, less the 0.01 eV that the coupling takes from the gap in r²SCAN on this structure."], "on_the_method": {"known_error": "In our tests on 19 halides to which it gave over 6 eV, HSE06 was 2 eV narrower than the measured gap on average."}}, "run_times": {"this_property": ["HSE06 single point (18 atoms, 16 k-points): 8 s on 16 vCPUs (AMD EPYC).", "r²SCAN+SOC single point with band energies (18 atoms, 45 k-points, with a search for the band edges over many further k-points): 40 s on 16 vCPUs (AMD EPYC).", "Together these used 13 vCPU-minutes.", "Of these, the runs added for a study of the band edges with spin–orbit coupling (methods run: r²SCAN+SOC) used 11 vCPU-minutes.", "A calculation may also rest on runs that weren't added for it."]}}